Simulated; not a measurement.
{"formula": "Sn2SiF8", "space_group": "C2/m", "property": "Seebeck coefficient against doping and temperature", "of": {"carriers": "electrons"}, "method": {"name": "Boltzmann equation at a constant relaxation time, on HSE06's bands with spin–orbit coupling, as our own script fitted them to its levels and r²SCAN's", "program": "The DFT code and BoltzTraP2 26.3.1", "known_error": "In our only tests with gaps over 1 eV in r²SCAN, on three oxides and TiCoSb, whose gaps reach 2.2 eV, it fell short of all 14 measured coefficients, typically by a third."}, "notes": ["BoltzTraP2 interpolated the bands from 292 k-points that symmetry leaves distinct, and misses further points near the edges by about 1 meV.", "Each mass is that of one parabolic band with as many electrons and the same conductivity or Seebeck coefficient.", "While one sign of carrier conducts, the coefficient depends on how the relaxation time changes with energy, and not on its length. The second set of values has scattering in proportion to the density of states, which in doped crystals missed measurements by more, nearly always falling short, and sometimes had the wrong sign.", "The highest power factor is sought among the dopings of 10¹⁷ to 10²¹ per cm³ that give the coefficient the carriers' own sign, and leave the Fermi level within 0.5 eV of the gap.", "Doping only moves the Fermi level in the static crystal's bands, which is crude at 10²¹ per cm³. Phonon drag and polarons are left out, and whether the crystal can be so doped or so heated isn't calculated.", "The remaining notes are on the crystal's structure and ground state.", "The gap of a halide in r²SCAN+rVV10 is typically 25 to 35% too narrow, by our tests."], "caution": "Some of these results are doubtful; see the notes after them.", "values": {"net_doping_per_cm3": [1e+18, 1e+19, 1e+20, 1e+21], "seebeck_coefficient_microvolt_per_K": {"300 K": [-670, -472, -276, -93], "600 K": [-732, -533, -335, -136], "900 K": [-759, -560, -362, -160]}, "seebeck_coefficient_with_scattering_by_density_of_states_microvolt_per_K": {"300 K": [-625, -428, -239, -98], "600 K": [-723, -525, -329, -142], "900 K": [-758, -559, -361, -163]}, "seebeck_coefficient_by_axis_microvolt_per_K": {"best conducting": {"300 K": [-671, -473, -278, -95], "600 K": [-734, -535, -337, -138], "900 K": [-759, -560, -361, -159]}, "second": {"300 K": [-694, -495, -297, -94], "600 K": [-732, -533, -334, -125], "900 K": [-756, -557, -358, -156]}, "third": {"300 K": [-621, -422, -226, -49], "600 K": [-689, -491, -294, -111], "900 K": [-764, -566, -370, -204]}}, "conductivity_over_relaxation_time_1e18_per_ohm_m_s": {"300 K": [0.018, 0.18, 1.8, 18], "600 K": [0.017, 0.17, 1.7, 17], "900 K": [0.016, 0.16, 1.6, 16]}, "conductivity_over_relaxation_time_by_axis_1e18_per_ohm_m_s": {"best conducting": {"300 K": [0.048, 0.48, 4.8, 47], "600 K": [0.046, 0.46, 4.6, 45], "900 K": [0.044, 0.44, 4.4, 42]}, "second": {"300 K": [0.0037, 0.037, 0.38, 4.2], "600 K": [0.0038, 0.038, 0.38, 3.7], "900 K": [0.0036, 0.036, 0.35, 3.3]}, "third": {"300 K": [0.0036, 0.035, 0.33, 1.9], "600 K": [0.0023, 0.023, 0.22, 1.6], "900 K": [0.0019, 0.019, 0.19, 1.7]}}, "fermi_level_above_the_conduction_band_bottom_eV": {"300 K": [-0.14, -0.08, -0.01, 0.08], "600 K": [-0.32, -0.21, -0.08, 0.07], "900 K": [-0.53, -0.35, -0.17, 0.05]}, "conductivity_mass_in_electron_masses": {"300 K": [1.5, 1.5, 1.5, 1.6], "600 K": [1.6, 1.6, 1.6, 1.7], "900 K": [1.7, 1.7, 1.7, 1.8]}, "seebeck_mass_in_electron_masses": {"300 K": [3.9, 3.9, 3.9, 3.3], "600 K": [3.2, 3.2, 3.1, 2.7], "900 K": [2.6, 2.6, 2.6, 2.2]}, "highest_power_factor_over_relaxation_time_1e10_W_per_m_K2_s": {"300 K": 20, "600 K": 33, "900 K": 41}, "doping_at_that_power_factor_per_cm3": {"300 K": 4e+20, "600 K": 6e+20, "900 K": 8e+20}, "seebeck_coefficient_at_that_power_factor_microvolt_per_K": {"300 K": -159, "600 K": -179, "900 K": -184}, "gap_of_these_bands_eV": 5.31}, "structure": {"cell": {"a": 9.363, "b": 6.965, "c": 5.282, "beta": 105.7}, "sites": [["Sn", "4i", 0.3515, 0, 0.7142], ["Si", "2a", 0, 0, 0], ["F", "4i", 0.1092, 0, 0.7936], ["F", "4i", 0.402, 0, 0.1254], ["F", "8j", 0.1086, 0.1716, 0.1867]], "relaxed_in": "r²SCAN+rVV10", "starting_structure": "a calculated one from the Alexandria database"}, "ground_state": {"method": "r²SCAN+rVV10", "program": "dft", "energy_above_hull_meV_per_atom": 25, "magnetic_order": "none"}, "notes_on_the_results": {"notes": ["The bands are r²SCAN's, corrected by a fit to HSE06's own levels at 48 k-points. Near the edges the fit misses a point that is left out of it by about 1 meV, on average.", "The bands have a gap of 5.31 eV, against a gap of 4.61 eV in r²SCAN with spin–orbit coupling.", "Within 0.3 eV of their bottom, the conduction bands have minima at the zone-boundary point k = (1, 0, −0.5) (one valley). Here k is in the reciprocal axes of the conventional cell. Valleys with a barrier of under 15 meV between them count as one.", "The values without an axis are for grains of all orientations side by side. In so low a symmetry the axes are the conductivity's principal ones, which are found anew at each doping and temperature. It can conduct under 5% as well along the third as it does at best, so the coefficient there is of little use."]}, "run_times": {"this_property": ["r²SCAN single point, 2 runs (11 atoms): 7 s (60 k-points) and 19 s (256 k-points) on 4 vCPUs (AMD EPYC).", "r²SCAN single point with band energies (11 atoms, 60 k-points, bands at 118 k-points): 7 s on 16 vCPUs (AMD EPYC).", "r²SCAN single point with band energies, 2 runs (11 atoms, 60 k-points): 8 s (bands at 15 k-points) and 9 s (bands at 33 k-points) on 4 vCPUs (AMD EPYC).", "r²SCAN+SOC single point with band energies, 5 runs (11 atoms, 60 k-points): from 7 s (bands at 4 k-points) to 25 s (bands at 121 k-points) on 16 vCPUs (AMD EPYC), summing to 72 s.", "Gaussian-process model of a hybrid's correction to the bands, 3 runs: 1 s each on 4 vCPUs (AMD EPYC), summing to 3 s.", "HSE06+SOC single point with band energies, 2 runs (11 atoms, 30 k-points, light settings): 38 s (bands at 16 k-points) and 60 s (bands at 20 k-points) on 16 vCPUs (AMD EPYC).", "BoltzTraP2, band interpolation and Boltzmann transport (11 atoms, 5 bands, 292 irreducible k-points): 5 s on 4 vCPUs (AMD EPYC).", "BoltzTraP2, band interpolation and search for valleys (11 atoms, 5 bands, 292 irreducible k-points): 3 s on 4 vCPUs (AMD EPYC).", "Together these used 51 vCPU-minutes."]}}